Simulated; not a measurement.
{"formula": "SrCuHgF6", "space_group": "C2", "property": "magnetic ground state among collinear orders", "method": {"name": "r²SCAN", "program": "dft", "known_error": "On insulators without a U in our tests, it told rightly whether a magnet has a net moment or is an antiferromagnet in 124 of 135, missed measured ordered moments by 0.4 μB on average, and gave an order to 9 of 22 that really have none. Its competing phases and elements may have used any of our builds. Put on one zero, their energies agreed within 0.13 meV per atom in nine of ten, but about one magnetic run in fifty ended in another state."}, "notes": ["The moments are spins alone, and a site's is that within a sphere whose radius is about 0.4 of its atom's shortest bond.", "A label such as F6 counts that element's sites, in the structure's order.", "The values with spin–orbit coupling rest on a further run, with no atom moved and the spins started along c. All the others leave it out."], "caution": "Some of these results are doubtful; see the notes after them.", "values": {"magnetic_order": "ferromagnetic", "kind_of_order_is_decided_in_this_method": false, "net_moment_μB_per_formula_unit": 1.0, "magnetisation_T": 0.088, "site_moments_μB": {"Cu": 0.77, "F6": 0.06, "F3": 0.06, "F5": 0.05, "F4": 0.06}, "with_spin_orbit": {"sizes_of_spin_moments_μB": {"Cu": 0.77}, "net_spin_moment_μB_per_formula_unit": 1.0}, "without_it_on_the_same_k_points": {"sizes_of_spin_moments_μB": {"Cu": 0.77}, "net_spin_moment_μB_per_formula_unit": 1.0}, "list_of_orders_from_another_structure_or_filling": [{"order": "spins opposed in all of the Cu–Cu pairs at 5.09 Å and 2/3 at 5.65 Å", "energy_meV_per_magnetic_atom": -131}, {"order": "spins opposed in none of the Cu–Cu pairs at 5.09 Å and 2/3 at 5.65 Å", "energy_meV_per_magnetic_atom": -131}, {"order": "spins opposed in half of the Cu–Cu pairs at 5.09 Å and 2/3 at 5.65 Å", "energy_meV_per_magnetic_atom": -129}, {"order": "parallel spins", "energy_meV_per_magnetic_atom": 0}]}, "structure": {"cell": {"a": 11.358, "b": 8.7, "c": 5.946, "beta": 115.45}, "sites": [["Sr", "2a", 0, 0, 0], ["Sr", "2b", 0, 0.3594, 0.5], ["Cu", "4c", 0.2426, 0.7629, 0.6843], ["Hg", "4c", 0.2029, 0.6233, 0.1283], ["F", "4c", 0.112, 0.2114, 0.8865], ["F", "4c", 0.1132, 0.7902, 0.2825], ["F", "4c", 0.1335, 0.4244, 0.2815], ["F", "4c", 0.1495, 0.1416, 0.4204], ["F", "4c", 0.1502, 0.5806, 0.7195], ["F", "4c", 0.1626, 0.8906, 0.8383]], "relaxed_in": "r²SCAN", "starting_structure": "a calculated one from the Alexandria database"}, "ground_state": {"method": "r²SCAN", "program": "dft", "energy_above_hull_meV_per_atom": 60}, "notes_on_the_results": {"notes": ["By their coarse meshes of k-points, the list's energies can be several meV off.", "The crystal's relaxation began in space group P312 with 9 atoms in the primitive cell, and didn't keep that symmetry.", "The magnetic order is undecided, since the lowest states are too close to rank with confidence. One of them has opposed spins and no net moment, and the values are for another.", "This is the lowest state found from eight collinear starts. The list's distances and energies, per Cu, are from rougher runs with fewer k-points, on the structure to which parallel spins first relaxed. With the two compared states relaxed and with the full k-points, the best other state (spins opposed in half of the pairs at 5.09 Å and 2/3 at 5.65 Å) lies within 0.1 meV per Cu of it. The gap depends on the order: in r²SCAN and on the same k-points, another state, with opposed spins and no net moment, has a gap that is 0.05 eV wider. The list leaves out further states, from +7.4 up. In the list, the state at 0 is a metal.", "Parallel spins gain 542 meV per Cu on leaving the crystal's symmetry, under which the electrons share a degenerate level's orbitals equally. That comes from filling some of those orbitals rather than others, together with the distortion, and mostly from the filling if the atoms hardly move.", "The list is from before parallel spins gained 542 meV per Cu, so its differences hold much of that gain, and aren't couplings of the spins.", "Without a U, the gap in r²SCAN of a compound with moments on an open d shell can be several times too narrow."]}}